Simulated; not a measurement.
{"formula": "Zn3In2Se6", "space_group": "R3", "property": "point defect", "of": {"defect": "N on Se's site", "site": ["Se", "3a", 0, 0, 0.2957]}, "method": {"name": "r²SCAN+rVV10 supercell at one k-point, searched from several starting structures in PBEsol, corrected for its size, and set against HSE06's band edges", "program": "VASP 6.6.1, with our DFT code for the band edges and the permittivity, and pydefect 0.10.1 for the correction", "known_error": "Twenty-four acceptors' levels were 0.26 eV from measured ones on average, and mostly too deep, and localised holes were up to 0.8 eV too deep; formation energies were 0.5 eV off for Schottky and Frenkel pairs, nearly all in halides, and a like calculation of neutral oxygen vacancies was 0.8 eV off."}, "notes": ["Charges from +1 to −1 were calculated, in a supercell of 55 atoms whose images lie 10.4 Å apart. There, at one mean-value k-point, away from Γ, VASP relaxed twelve defect structures with PBEsol, and then, with r²SCAN+rVV10, the best at each charge that the defect held. A relaxation stops, often at its first step in the second functional, once it is predicted to gain under 4 meV more in the first or 8 meV in the second, and that gain is counted. One that runs out of steps may have up to 50 meV left. The size correction (after Kumagai and Oba) uses a static permittivity of 9.7 to 11.1 by axis. Of three sites it is on the one that is lowest at a charge of −1, by 0.10 and 0.22 eV in PBEsol. Its other charges were started only there, and on another site its levels may differ. Of the four sites that Se has, only three were calculated.", "N₂ is taken as no richer than at 1000 K and 1 bar, and all else is at 0 K.", "Only the nearest neighbours are listed, so longer bonds may be left out.", "The remaining notes are on the crystal's structure and ground state.", "The gap in r²SCAN+rVV10 is typically 20 to 30% too narrow, by our tests."], "caution": "Some of these results are doubtful; see the notes after them.", "structure": {"cell": {"a": 6.956, "c": 19.848}, "sites": [["Zn", "9b", 0.0016, 0.3139, 0], ["In", "3a", 0, 0, 0.1632], ["In", "3a", 0, 0, 0.4964], ["Se", "3a", 0, 0, 0.2957], ["Se", "3a", 0, 0, 0.6279], ["Se", "3a", 0, 0, 0.9503], ["Se", "9b", 0.0363, 0.3699, 0.456]], "relaxed_in": "r²SCAN+rVV10", "starting_structure": "a calculated one, made by putting other elements into a structure from the Materials Project or the Crystallography Open Database and relaxing it with the learned potential PET-OMat"}, "values": {"host_band_gap_eV": 1.88, "stable_charges": [0, -1], "further_charges_may_be_stable": true, "transition_levels": [{"charges": "0/-1", "above_valence_band_eV": 0.41, "below_conduction_band_eV": 1.47, "kind": "hole localised at the defect"}], "formation_energy_with_fermi_level_at_valence_band_top_eV": {"+1": 4.02, "0": 3.07, "-1": 3.48}, "formation_energy_with_fermi_level_in_mid_gap_eV": 2.54, "growth_for_these_energies": {"favours_the_defect": "most", "chemical_potentials_from_elements_at_0_K_eV": {"N": -1.03, "Se": -0.89}, "in_equilibrium_with": ["the phases into which the crystal would decompose, in its place", "N₂ gas at 1000 K and 1 bar", "solid ZnSe from the Materials Project", "solid ZnIn₂Se₄ from the Materials Project", "solid InSe from the Materials Project"]}, "unpaired_electrons": {"0": 1, "-1": 0}, "capture_of_a_carrier": {"charge_before": 0, "captures": "electron", "zero_phonon_line_eV": 1.47, "relaxation_energy_eV": 0.41, "mean_phonon_energy_meV": 19, "huang_rhys_factor": 21.5, "classical_barrier_to_nonradiative_capture_eV": 0.69, "emission_peak_if_radiative_eV": 1.06, "emission_width_at_300_K_eV": 0.35}}, "ground_state": {"method": "r²SCAN+rVV10", "program": "our DFT code", "energy_above_hull_meV_per_atom": 19, "magnetic_order": "none"}, "notes_on_the_results": {"notes": ["Aligned by the mean electrostatic potential, HSE06's valence-band top lies 0.30 eV below r²SCAN+rVV10's, and its conduction-band bottom 0.20 eV above r²SCAN+rVV10's, whose gap is 1.38 eV with the supercell's settings. Unless it is said below, a deep level stays put while those edges move, so its depth changes by that edge's shift.", "At the level (0/−1) the hole is localised on a single Se (one with 3 Zn neighbours). Its energy is taken from the orbital that it empties, in the distorted cell with that orbital filled, since r²SCAN would spread it out, and moves with the valence-band top from r²SCAN to HSE06. It isn't known whether the defect can turn positive, since no starting structure put a second hole into the first one's distortion.", "At a charge of −1, it has 3 Zn at 1.99 Å and 1 In at 2.17 Å, where Se had 3 Zn at 2.50 Å and 1 In at 2.63 Å. At a charge of 0 the defect has the localised hole. 58% of its orbital is on one Se, with 14% on another Se nearby. The first Se's 3 bonds to Zn, of 2.39 to 2.48 Å, lengthen by 0.07 Å. The Se moves 0.31 Å relative to those neighbours.", "These energies put the crystal 19 meV per atom above its competing phases of other formulas, which is within the functional's error, so it is taken as level with them, which narrows the chemical potentials' range or fixes them.", "At a charge of 0 the defect can capture an electron from the conduction-band bottom, which frees 1.47 eV. The atoms then move, by 4.6 amu^½ Å in mass-weighted distance, and give 0.41 eV to phonons, so the emission peaks at 1.06 eV. Of that relaxation, 0.08 eV is the correction for the cell's size, mostly for the ions' polarisation beyond it. The motion and its forces are only those within the cell. By the forces that set off that motion, the phonons' mean energy is 19 meV, and so the Huang–Rhys factor is 21. That makes the band 0.21 eV wide at half its height in the cold, and 0.35 eV at 300 K. The two states' parabolas cross 0.69 eV up, which is the classical barrier to capture without light. Any error in HSE06's gap passes into these energies. Stiff modes rule the phonons' mean energy, so the Huang–Rhys factor is a lower bound. In our tests in GaN, this method's emission peaks were 0.15 to 0.9 eV too low."]}, "run_times": {"this_property": ["Our DFT code, r²SCAN single point, 2 runs (11 atoms): 11 s (50 k-points) and 24 s (162 k-points) on 4 vCPUs (AMD EPYC).", "Our DFT code, r²SCAN single point with band energies, 4 runs (11 atoms): from 11 s (50 k-points, bands at 3 k-points) to 28 s (81 k-points, bands at 4 k-points) on 4 vCPUs, summing to 77 s.", "Our DFT code, HSE06 single point (11 atoms, 4×4×4 k-mesh): 53 s on 16 vCPUs (AMD EPYC).", "Our DFT code, r²SCAN DFPT Γ-point phonons, permittivity and Born charges with their ground state (11 atoms, 98 k-points, further k-points of its own for the field's response): 72 s on 16 vCPUs (AMD EPYC).", "pydefect, finite-size charge corrections, 17 runs: 2 to 5 s each on 4 vCPUs, summing to 48 s.", "Its runs, timed or not, include those on the perfect crystal, and any on an element, but not those behind its hull of competing phases."]}}